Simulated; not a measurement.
{"formula": "Ba2NdBiO6", "space_group": "C2/m", "property": "infrared spectrum", "method": {"name": "r²SCAN, from the harmonic vibrations at Γ and the Born charges", "program": "our DFT code", "known_error": "In our tests of r²SCAN on 200 measured infrared and Raman lines of 41 crystals, half of the frequencies were within 1.6% and nine in ten within 7%, soft ones worst, but no intensity was compared with a measurement; none of those tests used our PAW files with 4f in the core."}, "notes": ["By symmetry, the optical modes are 7Ag + 5Bg, seen in Raman spectra alone; and 6Au + 9Bu, seen in infrared spectra alone.", "Only a few kinds of bond are examined in naming a mode's motion, so it may also stretch others.", "The lines are at their harmonic, transverse frequencies. Stability away from Γ wasn't calculated. Intensities are areas, averaged over directions and for a mole of the formula as it's written. A relative one has the largest as 100, and is null where symmetry forbids the line. Brackets give the direction of the field that is absorbed. Only the main shares of the kinetic energy are given.", "The values leave out spin–orbit coupling.", "The remaining notes are on the crystal's structure and ground state.", "Nd is calculated as trivalent, with its 4f electrons held in the core, so their moment and levels are left out. Its PAW file is pslibrary's, regenerated with an added f projector that was set by agreement with VASP.", "The gap in r²SCAN is usually too narrow, but the 4f levels that are left out, above all Pr's and Tb's, can really lie inside a wide gap, and make the real one narrower still.", "The ground state's values with spin–orbit coupling are our DFT code's without it, plus the changes that VASP finds in r²SCAN, since our DFT code can't add it with our PAW files that hold 4f electrons in the core."], "caution": "Some of these results are doubtful; see the notes after them.", "structure": {"cell": {"a": 10.659, "b": 6.169, "c": 6.222, "beta": 125.24}, "sites": [["Ba", "4i", 0.2481, 0, 0.7413], ["Nd", "2a", 0, 0, 0], ["Bi", "2d", 0, 0.5, 0.5], ["O", "4i", 0.2638, 0, 0.1918], ["O", "8j", 0.0395, 0.2604, 0.3042]], "relaxed_in": "r²SCAN", "starting_structure": "a calculated one from the Materials Project"}, "values": {"infrared_active_lines": 15, "strongest_line_cm-1": 525, "its_intensity_km_per_mol": 1218, "total_intensity_km_per_mol": 8495, "highest_polar_longitudinal_frequency_cm-1": 634, "lines": [{"frequency_cm-1": 54, "symmetry": "Bg", "relative_intensity": null, "raman_active": true, "kinetic_energy": "O 89%"}, {"frequency_cm-1": 64, "symmetry": "Bg", "relative_intensity": null, "raman_active": true, "kinetic_energy": "O 73%, Ba 27%"}, {"frequency_cm-1": 87, "symmetry": "Au (∥ b)", "relative_intensity": 29, "raman_active": false, "kinetic_energy": "Ba 57%, O 22%, Bi 17%"}, {"frequency_cm-1": 96, "symmetry": "Ag", "relative_intensity": null, "raman_active": true, "kinetic_energy": "Ba 99%"}, {"frequency_cm-1": 101, "symmetry": "Bg", "relative_intensity": null, "raman_active": true, "kinetic_energy": "Ba 61%, O 39%"}, {"frequency_cm-1": 102, "symmetry": "Bu (⊥ b)", "relative_intensity": 20, "raman_active": false, "kinetic_energy": "Ba 61%, Bi 20%"}, {"frequency_cm-1": 105, "symmetry": "Ag", "relative_intensity": null, "raman_active": true, "kinetic_energy": "Ba 97%"}, {"frequency_cm-1": 115, "symmetry": "Bu (⊥ b)", "relative_intensity": 15, "raman_active": false, "kinetic_energy": "Ba 61%, Bi 22%"}, {"frequency_cm-1": 166, "symmetry": "Bu (⊥ b)", "relative_intensity": 38, "raman_active": false, "kinetic_energy": "Nd 67%, O 22%"}, {"frequency_cm-1": 167, "symmetry": "Au (∥ b)", "relative_intensity": 24, "raman_active": false, "kinetic_energy": "Nd 55%, O 38%"}, {"frequency_cm-1": 177, "symmetry": "Bu (⊥ b)", "relative_intensity": 40, "raman_active": false, "kinetic_energy": "Nd 66%, O 18%, Bi 15%"}, {"frequency_cm-1": 182, "symmetry": "Au (∥ b)", "relative_intensity": 7, "raman_active": false, "kinetic_energy": "O 80%"}, {"frequency_cm-1": 190, "symmetry": "Ag", "relative_intensity": null, "raman_active": true, "kinetic_energy": "O 97%"}, {"frequency_cm-1": 206, "symmetry": "Au (∥ b)", "relative_intensity": 13, "raman_active": false, "kinetic_energy": "O 96%"}, {"frequency_cm-1": 243, "symmetry": "Au (∥ b)", "relative_intensity": 57, "raman_active": false, "kinetic_energy": "O 54%, Bi 41%"}, {"frequency_cm-1": 245, "symmetry": "Bu (⊥ b)", "relative_intensity": 29, "raman_active": false, "kinetic_energy": "O 83%, Bi 16%"}, {"frequency_cm-1": 251, "symmetry": "Bu (⊥ b)", "relative_intensity": 75, "raman_active": false, "kinetic_energy": "O 57%, Bi 37%"}, {"frequency_cm-1": 272, "symmetry": "Bu (⊥ b)", "relative_intensity": 68, "raman_active": false, "kinetic_energy": "O 79%, Bi 17%"}, {"frequency_cm-1": 315, "symmetry": "Bg", "relative_intensity": null, "raman_active": true, "kinetic_energy": "O 99%"}, {"frequency_cm-1": 322, "symmetry": "Ag", "relative_intensity": null, "raman_active": true, "kinetic_energy": "O 99%"}, {"frequency_cm-1": 338, "symmetry": "Ag", "relative_intensity": null, "raman_active": true, "kinetic_energy": "O 100%"}, {"frequency_cm-1": 517, "symmetry": "Ag", "relative_intensity": null, "raman_active": true, "kinetic_energy": "O 100%", "motion": "stretches Bi–O"}, {"frequency_cm-1": 520, "symmetry": "Bu (⊥ b)", "relative_intensity": 93, "raman_active": false, "kinetic_energy": "O 96%", "motion": "stretches Bi–O"}, {"frequency_cm-1": 524, "symmetry": "Bg", "relative_intensity": null, "raman_active": true, "kinetic_energy": "O 100%", "motion": "stretches Bi–O"}, {"frequency_cm-1": 525, "symmetry": "Au (∥ b)", "relative_intensity": 100, "raman_active": false, "kinetic_energy": "O 96%", "motion": "stretches Bi–O"}, {"frequency_cm-1": 538, "symmetry": "Bu (⊥ b)", "relative_intensity": 90, "raman_active": false, "kinetic_energy": "O 96%", "motion": "stretches Bi–O"}, {"frequency_cm-1": 669, "symmetry": "Ag", "relative_intensity": null, "raman_active": true, "kinetic_energy": "O 100%", "motion": "stretches Bi–O"}]}, "ground_state": {"method": "r²SCAN", "program": "our DFT code", "energy_above_hull_meV_per_atom": 0, "magnetic_order_without_4f_moments": "none"}, "notes_on_the_results": {"notes": ["The second strongest line, at 520 cm⁻¹, is 93% as strong as the strongest, so a small error could make them change places.", "The Born charges, as means over directions and each element's atoms, are 2.67 for Ba, 4.62 for Nd, 4.98 for Bi and −2.49 for O. A line's dipole needn't follow from the mean Born charges, since their principal values run from −3.56 to −1.84 for O."]}, "run_times": {"this_property": ["Our DFT code, r²SCAN DFPT Γ-point phonons, permittivity and Born charges with their ground state (10 atoms, 96 k-points, 256-point k-mesh for the field's response in a reduced basis, 768-point k-mesh for the sum of the electric susceptibility): 5.5 min on 16 vCPUs (AMD EPYC)."]}}